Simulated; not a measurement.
{"formula": "C12H8MnN6O5", "space_group": "P-1", "property": "Bader charges", "method": {"name": "r²SCAN+rVV10, with Bader's analysis of the density", "program": "our DFT code", "known_error": "In our tests on over 100 crystals, our DFT code's and VASP's mean charges of an element differed by 0.01 e in the median, and by about 0.3 e at most, in perchlorates, where our DFT code's match a calculation with all the electrons."}, "notes": ["Sites are numbered by element in the order of the structure's list, and are given only where an element's atoms differ by 0.05 e or more.", "A Bader charge is not an oxidation state: in a salt it's usually smaller, and in an alloy it also counts how the atoms share the space.", "Our own script averages the atoms' charges, and gives any maximum of the density on a bond between two like atoms of a non-metal or metalloid to those atoms.", "The remaining notes are on the crystal's structure and ground state.", "Without a U, the gap in r²SCAN+rVV10 of a compound with moments on an open d shell can be several times too narrow.", "r²SCAN+rVV10 can choose the wrong magnetic order, or give one to a crystal that really has none."], "structure": {"cell": {"a": 8.728, "b": 9.268, "c": 9.59, "alpha": 108.76, "beta": 109.89, "gamma": 105.22}, "sites": [["Mn", "2i", 0.1215, 0.2981, 0.4875], ["C", "2i", 0.0669, 0.6093, 0.1694], ["C", "2i", 0.1167, 0.4831, 0.9341], ["C", "2i", 0.1306, 0.7067, 0.3525], ["C", "2i", 0.1437, 0.2628, 0.1578], ["C", "2i", 0.182, 0.5913, 0.0999], ["C", "2i", 0.2367, 0.671, 0.7198], ["C", "2i", 0.3205, 0.9466, 0.9438], ["C", "2i", 0.3775, 0.254, 0.3127], ["C", "2i", 0.3789, 0.8414, 0.8574], ["C", "2i", 0.3798, 0.1163, 0.6385], ["C", "2i", 0.4352, 0.1002, 0.0819], ["C", "2i", 0.4901, 0.6193, 0.2465], ["O", "2i", 0.0023, 0.9835, 0.6838], ["O", "2i", 0.0218, 0.7627, 0.3886], ["O", "2i", 0.0766, 0.6534, 0.6683], ["O", "2i", 0.2745, 0.7239, 0.4536], ["O", "2i", 0.286, 0.5554, 0.6765], ["N", "2i", 0.1973, 0.1902, 0.0532], ["N", "2i", 0.2492, 0.3035, 0.3187], ["N", "2i", 0.3492, 0.1871, 0.1547], ["N", "2i", 0.3493, 0.2556, 0.6492], ["N", "2i", 0.3705, 0.6815, 0.1991], ["N", "2i", 0.4516, 0.8516, 0.2725], ["H", "2i", -0.0053, 0.0712, 0.6488], ["H", "2i", 0.0274, 0.2892, 0.1194], ["H", "2i", 0.0673, 0.0456, 0.8047], ["H", "2i", 0.208, 0.4719, 0.8821], ["H", "2i", 0.1785, 0.9034, 0.9035], ["H", "2i", 0.276, -0.0096, 0.568], ["H", "2i", 0.4588, 0.4879, 0.2061], ["H", "2i", 0.4895, 0.2633, 0.4147]], "relaxed_in": "r²SCAN+rVV10", "starting_structure": "a measured one from the Crystallography Open Database"}, "values": {"mean_charges_e": {"Mn": 1.61, "C": 0.72, "O": -1.28, "N": -1.0, "H": 0.27}, "charges_of_unlike_sites_e": {"C1": 0.01, "C2": 0.0, "C3": 1.78, "C4": 1.06, "C5": 0.36, "C6": 1.79, "C7": 0.03, "C8": 1.07, "C9": 0.03, "C10": 1.05, "C11": 0.37, "C12": 1.08, "O1": -1.27, "O2": -1.31, "O3": -1.3, "O4": -1.24, "O5": -1.29, "N1": -0.78, "N2": -1.31, "N3": -0.94, "N4": -1.32, "N5": -0.94, "N6": -0.71, "H1": 0.64, "H2": 0.13, "H3": 0.61, "H4": 0.11, "H5": 0.09, "H6": 0.17, "H7": 0.16, "H8": 0.25}, "mean_basin_volumes_Å3": {"Mn": 10.2, "C": 8.5, "O": 15.8, "N": 13.4, "H": 4.2}}, "ground_state": {"method": "r²SCAN+rVV10", "program": "our DFT code", "energy_above_hull_meV_per_atom": 229, "magnetic_order": "antiferromagnetic"}, "notes_on_the_results": {"notes": ["The basins leave out 3% of the cell, where the density is under 0.001 electrons per bohr³."]}, "run_times": {"this_property": ["Our DFT code, r²SCAN+rVV10 single point with Bader charges (64 atoms, 80 k-points, spin-polarised): 4.2 min on 16 vCPUs (AMD EPYC)."]}}